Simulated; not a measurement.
{"material": "amorphous Sb₁₇Te₅₁Se₃₂", "nominal_atomic_percent": {"Sb": 17.0, "Se": 32.0, "Te": 51.0}, "how_its_cells_were_made": "A learned potential (a NEP) cooled 6 melts of about 100 atoms (starting temperature 1200 K) at 0.7 K/ps, under 0.3 GPa, and another, PET-MAD, annealed them. VASP, in r²SCAN+rVV10 without spin, then relaxed each glass's atoms and volume at 0 K. The melts were cooled under a load, which was chosen to bring six trial glasses near their measured densities. So fast a quench leaves more disorder than a real glass has, and the composition may really crystallise or unmix.", "cell": "Number 2 of 6. One cell's values scatter about the glass's.", "atoms_in_the_cell": {"Sb": 18, "Se": 33, "Te": 53}, "structure": {"method": "A learned potential's quench, last relaxed in r²SCAN+rVV10 by our DFT code.", "cubic_cell_side_angstrom": 15.234, "positions_angstrom": {"Sb": [[0.94, 10.86, 8.41], [1.92, 1.56, 5.93], [12.38, 11.23, 0.66], [12.54, 1.52, 12.39], [15.23, 2.74, 10.25], [9.14, 11.17, 9.68], [5.52, 9.83, 14.43], [12.39, 12.26, 6.57], [9.7, 7.53, 7.56], [11.77, 8.21, 13.17], [5.51, 0.55, 6.06], [0.36, 12.04, 11.95], [2.4, 2.57, 13.62], [3.91, 1.74, 9.81], [13.16, 8.15, 9.45], [12.83, 9.46, 4.07], [6.16, 8.49, 5.68], [14.65, 14.28, 3.92]], "Se": [[10.0, 12.3, 0.49], [1.56, 9.64, 12.17], [13.74, 14.84, 13.94], [2.14, 8.99, 9.99], [10.44, 9.03, 10.48], [5.24, 8.27, 12.4], [10.19, 15.1, 10.96], [2.13, 13.33, 13.43], [1.86, 0.0, 3.84], [14.7, 13.72, 6.38], [2.95, 3.82, 8.49], [14.93, 10.12, 2.68], [7.74, 14.93, 0.78], [12.92, 10.53, 13.48], [14.31, 3.45, 12.55], [3.05, 4.53, 0.19], [13.95, 10.72, 9.75], [12.6, 7.13, 0.23], [13.78, 7.3, 11.82], [3.22, 0.05, 7.67], [4.16, 2.66, 5.18], [5.75, 6.21, 4.5], [9.86, 10.61, 7.14], [7.87, 9.91, 2.53], [11.71, 11.84, 4.06], [4.64, 14.0, 11.11], [13.4, 0.9, 10.05], [13.67, 9.83, 6.49], [4.21, 3.79, 12.04], [9.31, 7.87, 4.92], [1.68, 12.84, 9.87], [7.12, 7.84, 8.06], [1.73, 1.0, 11.08]], "Te": [[11.78, 5.02, 3.59], [13.41, 1.69, 4.16], [4.19, 0.64, 14.76], [7.04, 1.73, 8.15], [2.19, 5.38, 11.38], [11.3, 13.04, 10.01], [10.28, 4.43, 12.59], [14.07, 4.75, 7.41], [6.84, 7.76, 1.18], [1.56, 8.27, 4.47], [10.98, 8.77, 1.3], [9.03, 5.51, 4.02], [0.92, 4.63, 2.96], [2.86, 9.21, 0.28], [11.32, 1.27, 1.87], [3.42, 12.27, 5.47], [7.83, 8.28, 11.63], [10.3, 14.61, 6.04], [13.07, 3.06, 0.48], [8.05, 3.79, 11.18], [8.65, 9.89, 13.72], [9.19, 5.43, 15.01], [7.75, 12.42, 12.58], [0.16, 7.34, 2.23], [4.99, 5.39, 8.62], [6.45, 5.12, 14.69], [15.0, 1.08, 0.37], [6.73, 13.25, 8.05], [9.55, 0.88, 14.74], [9.76, 4.67, 8.0], [7.98, 12.0, 5.9], [4.97, 11.35, 11.86], [2.15, 5.61, 5.17], [4.41, 1.91, 2.0], [7.82, 1.8, 4.28], [3.58, 8.36, 6.96], [0.52, 7.01, 8.7], [5.58, 13.26, 4.06], [0.77, 12.89, 0.29], [4.58, 11.07, 7.65], [10.41, 13.61, 13.44], [12.12, 4.99, 9.44], [12.92, 6.51, 5.55], [11.92, 1.56, 6.43], [8.97, 14.72, 3.18], [1.84, 6.34, 14.05], [6.85, 3.24, 1.95], [4.44, 7.63, 2.58], [2.86, 11.69, 1.63], [6.19, 11.68, 1.79], [6.79, 4.2, 6.88], [6.94, 15.11, 11.32], [6.6, 2.21, 13.05]]}}, "density": {"method": "The volume that VASP's r²SCAN+rVV10 gave after the learned potential's quench.", "known_error": "It was about 4% under the measured density in 32 chalcogenide glasses and films.", "g_per_cm3": 5.43}, "thermal_conductivity": {"method": "Calculated by the harmonic theory of Allen and Feldman, in r²SCAN+rVV10 without spin, by our plane-wave PAW DFT code. That relaxed the cell's atoms again at its volume, to 0.003 eV/Å, and found its force constants by perturbation theory, at 300 eV and Γ. They were interpolated to 4×4×4 wavevectors. The long-ranged forces of the Born charges are left out in this cell, where the filled and empty levels at that k-point, which may be a defect's, lie within 0.5 eV, and the levels there are smeared by 0.05 eV. A mode's diffusivity sums its couplings to the others by the heat flux, and we gave that sum's delta function a Gaussian's standard deviation of 0.27 meV, which is four spacings of the lower half of the modes. The modes have Bose–Einstein statistics, and the structure is frozen at every temperature. Anharmonicity, the long free paths of sound waves, any electrons' heat and a film's interfaces are left out.", "known_error": "It usually reads low, and it failed its check on changes. For about 35 chalcogenide glasses and films at room temperature, it gave a median of about 0.75 of the measured value, and 0.6 to 1.15 for eight in ten. Most bulk selenides read about 0.7, as did Ge₂Sb₂Te₅, the best-measured film, while one laboratory's films and two Te-rich glasses mostly read high. It followed the changes among bulk Ge–Ga–Se glasses, but among like tellurides it did worse than assuming none. Other temperatures are unchecked, and many such glasses soften or crystallise below 600 K.", "at_300_k_w_per_m_k": 0.127, "along_x_y_and_z_at_300_k_w_per_m_k": [0.127, 0.114, 0.138], "by_temperature_w_per_m_k": {"100 K": 0.119, "150 K": 0.123, "200 K": 0.125, "250 K": 0.126, "300 K": 0.127, "400 K": 0.127, "500 K": 0.127, "600 K": 0.127}}, "run_times": ["r²SCAN+rVV10 relaxation, perturbation theory and Allen–Feldman sums in our DFT code (104 atoms): 3,827 s on 16 vCPUs (AMD EPYC)."]}